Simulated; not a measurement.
{"series": "Capture at the levels of Ti_Zn in zinc-blende ZnSe", "what_changes": "the charge", "about": "These values are gathered from the members' own records, and the series may have further members that aren't given here. A pair of members is compared in the methods that have both. The methods disagree on it if two put it in opposite orders, each by more than any stated margin, and it's otherwise too close to tell if one is within that margin. Signs are counted likewise. A percentage is null where the mean size is within the margin. Agreement between methods doesn't show that they're right.", "quantities": [{"quantity": "the level above the valence band, in eV", "methods_and_checks": ["DFT, in supercells of 120 to 224 sites, with the screened hybrid HSE06, r²SCAN with 1/ε∞ of exact exchange (DD-r²SCAN), the middle-range hybrid HISS and plain r²SCAN. Each has its own band edges and its own curves, along the line between the two charges' minima. A small v is a vacancy. HSE06's levels passed their lab check, missing 55 measured ones, mostly in Si, Ge and GaN, by 0.13 eV on average (10% of the gap), while HISS's and r²SCAN's failed it. HSE06's differences within a host missed by 0.14 eV, nearly their own mean size, its only three in oxides were about 0.4 eV too shallow, and no gate oxide or silicon nitride was checked."], "members": [{"member": "(+2/+1)", "HSE06": 0.3, "HISS": 0.07, "r²SCAN": 0.32}, {"member": "(+1/0)", "HSE06": 1.37, "DD-r²SCAN": 1.45, "HISS": 1.35, "r²SCAN": 1.14}]}, {"quantity": "the mean of the two charges' relaxation energies, in eV", "methods_and_checks": ["DFT, in supercells of 120 to 224 sites, with the screened hybrid HSE06, r²SCAN with 1/ε∞ of exact exchange (DD-r²SCAN), the middle-range hybrid HISS and plain r²SCAN. Each has its own band edges and its own curves, along the line between the two charges' minima. A small v is a vacancy. These missed their lab check: 20 in HSE06, mostly in GaN, were too large by 0.17 eV on average (53% of their mean), as an offset and not a factor, though changes within a host were good to 28%."], "members": [{"member": "(+2/+1)", "HSE06": 0.4, "DD-r²SCAN": 0.4, "HISS": 0.47, "r²SCAN": 0.32}, {"member": "(+1/0)", "HSE06": 0.31, "DD-r²SCAN": 0.33, "HISS": 0.37, "r²SCAN": 0.27}], "agreement": {"margin": 0.03, "all methods": {"on_each_member's_sign": {"disagree": 0}, "on_each_pair's_order": {"disagree": 0}}, "DD-r²SCAN against HSE06": {"on_each_member's_sign": {"disagree": 0}, "on_each_pair's_order": {"disagree": 0}, "mean_difference": 0.01, "mean_absolute_difference_as_percent_of_the_mean_size": 2.8, "mean_absolute_difference_in_changes_between_members_as_percent_of_their_mean_size": 22.2}, "HISS against HSE06": {"on_each_member's_sign": {"disagree": 0}, "on_each_pair's_order": {"disagree": 0}, "mean_difference": 0.065, "mean_absolute_difference_as_percent_of_the_mean_size": 18.3, "mean_absolute_difference_in_changes_between_members_as_percent_of_their_mean_size": 11.1}, "r²SCAN against HSE06": {"on_each_member's_sign": {"disagree": 0}, "on_each_pair's_order": {"disagree": 0}, "mean_difference": -0.06, "mean_absolute_difference_as_percent_of_the_mean_size": 16.9, "mean_absolute_difference_in_changes_between_members_as_percent_of_their_mean_size": 44.4}}}, {"quantity": "the classical barrier to capturing an electron, in eV, where the level is in the gap and the curves give one under 2.5", "methods_and_checks": ["DFT, in supercells of 120 to 224 sites, with the screened hybrid HSE06, r²SCAN with 1/ε∞ of exact exchange (DD-r²SCAN), the middle-range hybrid HISS and plain r²SCAN. Each has its own band edges and its own curves, along the line between the two charges' minima. A small v is a vacancy. These missed their lab check: half of 16 in HSE06 were 0.12 to 2.3 eV where the measured activation energy is under 0.09, so a high one doesn't show that the real capture is slow."], "members": [{"member": "(+2/+1)", "note": "HSE06's rests on an extended curve."}, {"member": "(+1/0)"}]}, {"quantity": "the classical barrier to capturing a hole, in eV, where the level is in the gap and the curves give one under 2.5", "methods_and_checks": ["DFT, in supercells of 120 to 224 sites, with the screened hybrid HSE06, r²SCAN with 1/ε∞ of exact exchange (DD-r²SCAN), the middle-range hybrid HISS and plain r²SCAN. Each has its own band edges and its own curves, along the line between the two charges' minima. A small v is a vacancy. These missed their lab check: half of 16 in HSE06 were 0.12 to 2.3 eV where the measured activation energy is under 0.09, so a high one doesn't show that the real capture is slow."], "members": [{"member": "(+2/+1)", "HSE06": 0.01, "DD-r²SCAN": 0.0, "HISS": 0.09, "r²SCAN": 0.0}, {"member": "(+1/0)"}]}]}